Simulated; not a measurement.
{"formula": "YPO4", "space_group": "I4_1/amd", "property": "an insulator's gap by self-consistent GW, with excitons in the screening", "method": {"name": "QSGW with the vertex, starting from the crystal as relaxed in r²SCAN", "program": "VASP 6.6.1; our DFT code", "as_run": ["QSGW with the vertex, by VASP on top of our DFT code's G₀W₀, on the structure that r²SCAN relaxed in our DFT code, without spin–orbit coupling or phonons. Starting from HSE06, the levels and orbitals are iterated in both G and the screening, first plainly and then with the attraction between electrons and holes in the screening."], "by_quantity": ["band gap, least direct gap: QSGW with the vertex"], "in_general": "Quasiparticle self-consistent GW, with a vertex that adds the attraction between electrons and holes to its screening, and so removes most of plain QSGW's excess. A like method missed measured gaps by 0.3 eV on average over 101 crystals (Großmann and colleagues, 2025). Spin–orbit coupling and phonons, which both narrow gaps, are left out. Our DFT code calculates the first step and VASP the further cycles. Our own scripts extrapolate the first step in plane waves and k-points, add the cycles' change, corrected for their coarse mesh, and interpolate onto denser bands.", "caveats": ["The vertex's step is from 8 k-points, with 38 filled bands and 32 empty ones. The numerical error is about ±0.42 eV, its largest part from the vertex's bands and cycles."]}, "notes": ["QSGW with the vertex, by VASP on top of our DFT code's G₀W₀, on the structure that r²SCAN relaxed in our DFT code, without spin–orbit coupling or phonons. Starting from HSE06, the levels and orbitals are iterated in both G and the screening, first plainly and then with the attraction between electrons and holes in the screening.", "The attraction between electrons and holes makes the electrons screen more strongly, and that is what narrows the gap."], "values": {"band_gap_by_QSGW_with_the_vertex_in_eV": 10.07, "least_direct_gap_by_QSGW_with_the_vertex_in_eV": 10.07}, "structure": {"origin_choice": 2, "cell": {"a": 6.904, "c": 6.025}, "sites": [["Y", "4a", 0, 0.75, 0.125], ["P", "4b", 0, 0.25, 0.375], ["O", "16h", 0, 0.0754, 0.2157]], "relaxed_in": "r²SCAN", "starting_structure": "a measured one from the Crystallography Open Database"}, "notes_on_the_results": {"notes": ["Band gap by QSGW with the vertex: 10.07 eV, direct, at Γ. Other k-points, in another valley or along a flat band, lie so near an edge in energy that whether the gap is direct is too close to tell. Taken at face value, the valence band is 0.02 eV lower at a point near k = (0.05, 0, 0.24) than at Γ. In r²SCAN the conduction-band bottom lies elsewhere, at a point near k = (0.36, 0.36, 0). Here k is in the reciprocal axes of the conventional cell.", "Between the two edge states HSE06 gives a gap of 8.03 eV, one step of GW from it gives 9.74, QSGW gives 10.70 and QSGW with the vertex gives 10.07."], "on_the_method": {"uncertainty_of_the_calculation": {"band gap": "0.42 eV"}}}, "run_times": {"this_calculation": ["Our DFT code, G₀W₀@HSE06 quasiparticle energies with their ground state (12 atoms, 32 k-points, 366 bands, 100 eV screening cutoff): 3.6 min on 4 vCPUs (AMD EPYC).", "Our DFT code, G₀W₀@HSE06 quasiparticle energies with their ground state (12 atoms, 4×4×4 k-mesh, 366 bands, 100 eV screening cutoff): 2.5 min on 16 vCPUs (AMD EPYC).", "Our DFT code, G₀W₀@r²SCAN quasiparticle energies with their ground state, 4 runs (12 atoms, 4 k-points): from 13 s (366 bands, 100 eV screening cutoff) to 3.9 min (1,407 bands, 260 eV screening cutoff) on 4 vCPUs, summing to 6.5 min.", "Our DFT code, r²SCAN single point with band energies (12 atoms, 4×4×4 k-mesh, bands at 10 k-points): 5 s on 4 vCPUs (Intel Xeon)."]}}